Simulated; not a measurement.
{"step": "Ru(dmbd)(CO)3* → Ru(CH3C(CH)C(CH2)CH3)(CO)3* + H*", "covered_by": "NH*, 12 in the cell, or 7.5 a nm²", "abbreviations": {"dmbd": "2,3-dimethylbutadiene, C6H10"}, "face": "Ru(0001)", "about": "Part of a network of reactions for the thermal atomic layer deposition of Ru on itself. The slab was cut from the crystal at rev-vdW-DF2's lattice (a = 2.711, c = 4.276 Å), and is 6.4 Å thick, with its lowest 50% of atoms held. In rev-vdW-DF2's tests of this slab with Cl, CO and an adatom, a finer k-mesh than the energies' moved an energy of adsorption by up to 0.01 eV (0.5%), a wider cell (where the site was the same) by 0.01 eV (0.6%), and more held layers by 0.07 eV (3.3%), where the percentages are of those energies' mean size.", "method": "Plane-wave PAW DFT in our DFT code. rev-vdW-DF2 made the structures and vibrations, from starts that learned potentials proposed, and r²SCAN+rVV10, optB88-vdW and RPBE are single points on those structures. optB88-vdW is close kin to rev-vdW-DF2, so their agreement shows little. RPBE has no dispersion, so it binds large fragments too weakly, to the slab and to each other. A star marks what is adsorbed. Energies are electronic, with no zero-point energy unless they say so. PET-MAD ran with D3 dispersion. The slab is Ru100, with its lowest 50 atoms held, in a cell of 1.59 nm² by 25 Å, with a dipole correction. Its k-mesh is 2×2 shifted for structures and 3×3 shifted for energies, which are extrapolated from a Gaussian smearing of 0.2 eV. Each energy had a search for lower electronic states. rev-vdW-DF2's also tested for a magnet, and the other methods have spin only where it found one. In a bond or a structure the slab's atoms are marked (s) and the layer's (l), and z is from the slab's highest atom under the layer alone. Atoms count as bonded within 1.22 times the sum of their covalent radii plus 0.1 Å, and hollows of different stacking aren't told apart. Wavenumbers are with the slab held still, so by the reduced mass the stretch of a bond to one of its atoms is too low, by up to about half where that atom is much the lighter. The layer is held still too, so the stretch of a heavy atom's bond to one of its light atoms can be several times too low. The layer's copies are spectators, and whatever the equation names is added to them. Every structure has that same count, which stay whole on the slab but are arranged anew, and its energy is taken against the layer alone, as its own search arranged it, which needn't be the lowest way. What is added can squeeze the spectators into the rest of a small cell, which can cost more than on a wide face at this coverage. Only a metal atom that is added, bare or in a complex, may bond to spectators, and not if one of its ligands is their like. Any other bond to one counts as another species, and so as another step. Whether such a layer would form, or last at a process's temperature, isn't tested here. Each reactant and product is at its lowest found, in a cell of its own with the whole layer. But Ru(dmbd)(CO)3* was sought by landing the free molecule, so a lower form may lie behind a barrier. A path may pass through such a form, and the values still count from the given one.", "the_layer_alone_in_rev-vdW-DF2": {"copies_by_their_bonds": {"N to 3 Ru": 12}}, "search": "The learned potential PET-MAD began 18 scans and 40 guesses with the bonds half made, tried tops in 112 further arrangements of the spectators, and refined the lowest. DFT tried 3 of its lowest paths, and a lower one may exist. Moves between sites, of the spectators too, are taken to be faster than the step.", "known_errors": ["Against 15 barriers of small molecules on Ru, Rh, Ir and NiAl, derived from measurements (three are those of functionals that match molecular beams, one of them RPBE), the mean absolute error was 0.41 eV (46% of the mean size) in rev-vdW-DF2, 0.50 (55%) in r²SCAN+rVV10, 0.35 (39%) in optB88-vdW and 0.16 (18%) in RPBE. On average rev-vdW-DF2 put the 7 from the gas 0.56 eV (77%) too low, the 5 splittings on the surface 0.29 eV (31%) too low and the 3 recombinations 0.28 eV (22%) too high. In rev-vdW-DF2, 29 differences between them of over 0.2 eV (0.87 on average) were 58% off, and 86% had the right sign. So rev-vdW-DF2 missed our pass mark (0.2 eV and 25%, with differences under 50% off and 85% right in sign). RPBE met it. Trends between faces are barely tested. No measured case had a halogen, a precursor or a large ligand, or was on Mo or a silicide.", "In all 26 whole reactions that were checked against tabulated enthalpies (of metal halides, carbonyls and RuO₄), all four methods put the way from the gaseous precursor to the film too far uphill, by a mean 1.6 to 1.9 eV a molecule (47% to 57% of the mean size). Their spread doesn't show this error, and how it's shared among the steps is unknown.", "That check is of clean faces. Among spectators only two values were checked, water's binding among O on Ru and CO's barrier to burning among O on Rh (with 0.44 of a layer, against the measured 0.5), and the mean absolute error was 0.18 eV (20% of the mean size) in rev-vdW-DF2, 0.33 (37%) in r²SCAN+rVV10, 0.18 (21%) in optB88-vdW and 0.27 (30%) in RPBE. These are too few for a pass.", "A lower arrangement may exist. A fragment that is no step's reactant has seldom had such a start.", "Of 161 random states and tops on covered faces, a search twice as long from another seed found one lower by over 0.1 eV for 29 (18%), by 1.12 eV at most, and only a higher one for 25. It found one for 1 of the 2 that had none.", "In 14 random cases with no spin in the narrower cells, VASP's r²SCAN+rVV10 gave the saddles' heights over their two ends within 0.008 eV of this program's on average (1.0% of their mean size), and 0.04 eV at worst."], "outcome": "The top is a saddle that was converged on DFT's forces, with a negative curvature along its mode. DFT relaxations from its two sides gave the structures before and after it. Those could stop at 0.05 eV/Å, so either may be a shelf and no true minimum.", "top_above_the_reactants_eV": {"covered": {"rev-vdW-DF2": 1.07, "r²SCAN+rVV10": 1.19, "optB88-vdW": 1.05, "RPBE": 0.88, "range": "0.31 eV, 30% of their mean size (0.14 eV without RPBE)"}}, "top_above_the_free_molecule_eV": {"covered": {"rev-vdW-DF2": -1.88, "r²SCAN+rVV10": -2.45, "optB88-vdW": -1.7, "RPBE": 1.49, "range": "3.94 eV, 210% of their mean size (0.75 eV without RPBE)", "signs": "differ, but only by RPBE's"}, "clean": {"rev-vdW-DF2": -3.49, "r²SCAN+rVV10": -4.22, "optB88-vdW": -3.22, "RPBE": -0.35}}, "rise_of_the_top_from_the_clean_face_eV": {"rev-vdW-DF2": 1.61, "r²SCAN+rVV10": 1.76, "optB88-vdW": 1.52, "RPBE": 1.84, "range": "0.32 eV, 19% of their mean size (0.24 eV without RPBE)", "signs": "agree"}, "entrance": "PET-MAD pressed the molecule through the layer onto the slab and lifted it off in several ways, and DFT relaxed only the highest point of the lowest one or two, with the height of its centre held and springs that keep its bonds from stretching far, which can raise it. A point whose layer then moved by over 0.8 Å is passed over, so the easiest way in may be lower. It lay 4.3 Å from the slab, and at -0.31 eV against the free molecule in rev-vdW-DF2. So no clear barrier over the gas was seen, but the potential may hide one further in.", "rates": {"about": "By transition-state theory, at kT/h over the highest in free energy of the top and the two sides, with no tunnelling, diffusion or count of equivalent paths. Where two fragments meet, a constant is per site, and is to be multiplied by both coverages. The adsorbate's atoms vibrate harmonically on a rigid slab, with imaginary modes and those under 50 cm⁻¹ raised to that, which understates the entropy of what is loosely bound. They leave out the layer's own vibrations and the entropy of its arrangements. The products apart have no energy here, so no rise to them is counted.", "°C": [200, 300, 400], "forward": {"rev-vdW-DF2_zero_point_change_to_the_top_eV": -0.2, "rev-vdW-DF2_prefactor_over_the_top_at_300_°C_per_s": "4.8e+13", "log10_rate_constant_per_s": {"rev-vdW-DF2": [4.3, 6.0, 7.2], "r²SCAN+rVV10": [3.0, 5.0, 6.3], "optB88-vdW": [4.6, 6.2, 7.4], "RPBE": [6.4, 7.7, 8.7], "range": [3.4, 2.7, 2.4], "range_without_RPBE": [1.6, 1.2, 1.1]}}, "from_the_gas": {"about": "Of an ideal gas that is trapped at every collision, and then either leaves or takes this step, on 15 sites a nm². It assumes a free way to where the path begins, which may be a ready hole in the layer, so the real chance may be orders of magnitude lower.", "collisions_per_site_and_s_at_10_Pa": [4900.0, 4500.0, 4100.0], "log10_chance_per_collision_if_the_way_in_is_free": {"rev-vdW-DF2": [0.0, 0.0, 0.0], "r²SCAN+rVV10": [0.0, 0.0, 0.0], "optB88-vdW": [0.0, 0.0, 0.0], "RPBE": [-21.9, -19.3, -17.5], "range": [21.9, 19.3, 17.5], "range_without_RPBE": [0.0, 0.0, 0.0]}}}, "in_rev-vdW-DF2": {"apart": {"Ru(dmbd)(CO)3*": "Ru to 3 Ru; C to 1 Ru (×2); C to 3 Ru; C to 2 Ru; O to 1 Ru"}, "along_the_path": {"before": {"eV_against_the_top_on_the_structures_mesh": -0.78, "parting_C11–H12_Å": 1.1, "bonded": "Ru to 3 Ru; C to 1 Ru (×3); C to 3 Ru"}, "top": {"eV_against_the_top_on_the_structures_mesh": 0.0, "parting_C11–H12_Å": 1.56, "bonded": "Ru to 3 Ru; C to 1 Ru (×3); H to 1 Ru; C to 3 Ru"}, "after": {"eV_against_the_top_on_the_structures_mesh": -0.34, "parting_C11–H12_Å": 2.34, "bonded": "Ru to 3 Ru; C to 1 Ru (×3); H to 3 Ru; C to 3 Ru"}}, "at_the_top": {"bonds_to_the_slab_Å": {"Ru1–Ru(s)": [2.6, 2.72, 2.81], "C11–Ru(s)": [2.09], "H12–Ru(s)": [1.73], "C18–Ru(s)": [2.03, 2.07, 2.14], "C20–Ru(s)": [2.1], "C22–Ru(s)": [2.01]}, "own_bonds_Å": {"Ru1–C2": 2.4, "Ru1–C5": 2.31, "C2–C5": 1.39, "C5–C6": 1.51, "Ru1–C10": 2.21, "C5–C10": 1.49, "Ru1–C11": 2.41, "C10–C11": 1.42, "C10–C14": 1.5, "Ru1–O19": 2.3, "C18–O19": 1.25, "Ru1–C20": 1.97, "C20–O21": 1.2, "Ru1–C22": 2.1, "C22–O23": 1.2}, "bader_charge_e": -1.22, "bader_charges_e": {"Ru1": 0.65, "C2": -0.12, "C5": -0.06, "C6": 0.04, "C10": -0.09, "C11": -0.25, "C14": 0.04, "C18": 0.41, "O19": -1.12, "C20": 0.7, "O21": -1.15, "C22": 0.69, "O23": -1.14}, "work_function_eV": {"the_layer_alone": 3.21, "with_it": 3.47}, "wavenumbers_cm-1": "939i 69 82 94 118 120 138 142 160 170 181 196 200 217 227 240 259 264 280 332 379 388 395 402 413 423 437 452 454 463 490 505 534 544 609 719 742 871 874 899 953 979 1000 1010 1079 1198 1285 1332 1345 1349 1372 1383 1405 1425 1428 1433 1504 1542 1681 1701 2803 2924 2935 3004 3032 3038 3044 3059 3162", "to_the_nearest_spectators_Å": ["O23–H(l) 2.16", "O21–H(l) 2.39", "H13–N(l) 2.57"], "structure_Å": "Ru1 0.00 0.00 2.14; C2 0.32 0.01 4.53; H3 -0.29 0.62 5.19; H4 1.36 0.30 4.40; C5 -0.19 -1.21 4.10; C6 -1.48 -1.73 4.68; H7 -2.07 -2.33 3.98; H8 -2.11 -0.90 5.03; H9 -1.23 -2.37 5.54; C10 0.55 -1.95 3.03; C11 -0.28 -2.39 1.97; H12 0.24 -3.68 1.27; H13 -1.34 -2.49 2.24; C14 2.00 -2.31 3.14; H15 2.09 -3.32 3.56; H16 2.56 -1.61 3.78; H17 2.50 -2.32 2.15; C18 2.50 0.45 1.22; O19 2.23 0.46 2.44; C20 -1.97 -0.02 2.02; O21 -2.89 0.09 2.77; C22 -0.23 2.09 2.11; O23 -0.29 2.88 3.01; Ru(s) 1.11 -0.37 -0.18; Ru(s) -0.26 1.92 0.11; Ru(s) -1.61 -0.33 -0.03; Ru(s) -0.18 -2.69 -0.09; Ru(s) 3.86 -0.36 -0.04; Ru(s) 2.49 2.05 -0.09; H(l) -0.25 4.88 2.18; H(l) -4.25 -1.78 2.17; N(l) -2.89 -4.23 1.16"}}, "notes": ["The two faces' tops are bound in unlike ways, so their difference includes a change of path.", "In RPBE the reactant lies above the free molecule at this structure, so barriers and rates from that state mean little there."], "doubts": ["Some of these results are doubtful; see the notes after them."], "notes_on_the_results": {"doubts": ["Ru(dmbd)(CO)3* has a ligand that touches its Ru only by another atom than the usual C, which is 2.61 Å away.", "Ru(dmbd)(CO)3* on the clean face has a ligand that touches its Ru only by another atom than the usual C, which is 2.70 Å away.", "In rev-vdW-DF2 1 of 4 starts of Ru(dmbd)(CO)3* on the clean face didn't stay as they were. The lowest of those became Ru(dmbd)(CO)2* + CO*, 0.15 eV above the given state, which may be short-lived."]}, "run_times": ["a search for a fragment's layers with the learned potential PET-MAD (162 atoms): 2,599 s on 16 vCPUs (AMD EPYC).", "anneals by molecular dynamics, and relaxations with a learned potential, and not DFT (124 atoms): 93 s on one shared H100.", "relaxations with a learned potential, and not DFT (124 atoms): 1 s on one shared H100.", "rev-vdW-DF2 relaxation of a slab in our DFT code, 4 runs (124 atoms): 105 to 121 s each on 16 vCPUs (AMD EPYC).", "rev-vdW-DF2 single point on a slab in our DFT code, with a search for lower electronic states, 4 runs (124 to 147 atoms): 83 to 1,520 s each on 16 vCPUs (AMD EPYC).", "a search for a fragment's poses with the learned potential PET-MAD (123 atoms): 978 s on 16 vCPUs (AMD EPYC).", "a search for a step's saddles with the learned potential PET-MAD, 2 runs (123 to 147 atoms): 1,520 to 2,861 s each on 16 vCPUs (AMD EPYC).", "a search for a fragment's poses among spectators with the learned potential PET-MAD (147 atoms): 1,424 s on 16 vCPUs (AMD EPYC).", "rev-vdW-DF2 search for a saddle and its ends in our DFT code, with the learned potential PET-MAD choosing the steps (147 atoms): 2,764 s on 16 vCPUs (AMD EPYC).", "r²SCAN+rVV10 single point on a slab in our DFT code, with a search for lower electronic states, 2 runs (124 to 147 atoms): 439 to 560 s each on 16 vCPUs (AMD EPYC).", "optB88-vdW single point on a slab in our DFT code, with a search for lower electronic states, 2 runs (124 to 147 atoms): 150 to 164 s each on 16 vCPUs (AMD EPYC).", "RPBE single point on a slab in our DFT code, with a search for lower electronic states, 2 runs (124 to 147 atoms): 127 to 142 s each on 16 vCPUs (AMD EPYC).", "rev-vdW-DF2 force constants of an adsorbate by finite differences in our DFT code, 4 runs (147 atoms): 1,361 to 2,207 s each on 16 vCPUs (AMD EPYC)."]}